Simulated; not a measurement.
{"formula": "Ca5V3O12Cl", "space_group": "P6_3/m", "property": "Bader charges", "method": {"name": "r²SCAN, with Bader's analysis of the density", "program": "our DFT code", "known_error": "In our tests on over 100 crystals, our DFT code's and VASP's mean charges of an element differed by 0.01 e in the median, and by about 0.3 e at most, in perchlorates, where our DFT code's match a calculation with all the electrons."}, "notes": ["Sites are numbered by element in the order of the structure's list, and are given only where an element's atoms differ by 0.05 e or more.", "A Bader charge is not an oxidation state: in a salt it's usually smaller, and in an alloy it also counts how the atoms share the space.", "Our own script averages the atoms' charges, and gives any maximum of the density on a bond between two like atoms of a non-metal or metalloid to those atoms.", "The remaining notes are on the crystal's structure and ground state.", "In our tests on thirteen oxides of pentavalent V, the gap in r²SCAN was from 13% narrower than the measured one to 30% wider, and more often wider."], "structure": {"cell": {"a": 10.186, "c": 6.669}, "sites": [["Ca", "4f", "1/3", "2/3", 0.0043], ["Ca", "6h", 0.2689, 0.0354, 0.25], ["V", "6h", 0.416, 0.3847, 0.25], ["O", "6h", 0.1551, 0.6392, 0.25], ["O", "6h", 0.5314, 0.1432, 0.25], ["O", "12i", 0.0856, 0.3513, 0.5484], ["Cl", "2b", 0, 0, 0]], "relaxed_in": "r²SCAN", "starting_structure": "a calculated one from the Materials Project"}, "values": {"mean_charges_e": {"Ca": 1.64, "V": 2.24, "O": -1.17, "Cl": -0.84}, "charges_of_unlike_sites_e": {"O1": -1.15, "O2": -1.22, "O3": -1.16}, "mean_basin_volumes_Å3": {"Ca": 12.3, "V": 7.4, "O": 15.6, "Cl": 29.2}}, "ground_state": {"method": "r²SCAN", "program": "our DFT code", "energy_above_hull_meV_per_atom": 0, "magnetic_order": "none"}, "run_times": {"this_property": ["Our DFT code, r²SCAN single point with Bader charges (42 atoms, 96 k-points): 27 s on 16 vCPUs (AMD EPYC)."]}}